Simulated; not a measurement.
{"formula": "YSc2Cu3", "space_group": "P4/mmm", "property": "plasma frequency and Fermi velocity", "method": {"name": "r²SCAN", "program": "The DFT code and BoltzTraP2 26.3.1", "known_error": "In our tests on 28 metals, its plasma frequencies missed the measured ones by 13% in the median and were mostly too high, most of all in the magnets Fe and FeSn, at 1.7 and 2.6 times the measured."}, "notes": ["BoltzTraP2 interpolated the bands from 192 irreducible k-points. The sums over the Fermi surface are at 300 K, without spin–orbit coupling. The plasma frequency is Drude's, unscreened. All electrons are taken to have one mean free path λ, which isn't calculated. Correlations that make electrons heavier are left out."], "structure": {"cell": {"a": 3.319, "c": 9.88}, "sites": [["Y", "1a", 0, 0, 0], ["Sc", "2g", 0, 0, 0.3403], ["Cu", "1d", 0.5, 0.5, 0.5], ["Cu", "2h", 0.5, 0.5, 0.1916]], "relaxed_in": "r²SCAN", "starting_structure": "a calculated one from the Alexandria database"}, "values": {"plasma_frequency_eV": 4.91, "rms_fermi_velocity_1e5_m_per_s": 5.29, "resistivity_times_mean_free_path_1e-16_ohm_m2": 11.2, "lowest_plasma_frequency_eV": 4.04, "highest_plasma_frequency_eV": 5.29, "resistivity_times_mean_free_path_along_best_axis_1e-16_ohm_m2": 9.54, "resistivity_times_mean_free_path_along_worst_axis_1e-16_ohm_m2": 17.2}, "ground_state": {"method": "r²SCAN", "program": "dft", "energy_above_hull_meV_per_atom": 16, "magnetic_order": "none"}, "notes_on_the_results": {"notes": ["The plasma frequency is 5.29 eV in the ab plane and 4.04 along c, with a root mean square of 4.91. On their own k-mesh, these sums have 0.60 states per eV and atom at the Fermi level.", "The resistivity times λ is 9.54 × 10⁻¹⁶ Ω m² in the ab plane and 17.2 along c, with a harmonic mean of 11.2."]}, "run_times": {"this_property": ["r²SCAN single point with band energies, 3 runs (6 atoms, 392 k-points): from 7 s (bands at 84 k-points) to 17 s (bands at 320 k-points) on 4 vCPUs (AMD EPYC), summing to 36 s.", "BoltzTraP2, band interpolation and Boltzmann transport, 2 runs (6 atoms, 6 bands): 8 s (84 irreducible k-points) and 8 s (192 irreducible k-points) on 4 vCPUs (AMD EPYC).", "Together these used 3.5 vCPU-minutes."]}}